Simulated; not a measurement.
{"formula": "Nb5Ni4P4", "space_group": "I4/m", "property": "electric field gradients and quadrupole couplings", "method": {"name": "r²SCAN", "program": "our DFT code", "known_error": "In our tests on 74 crystals, 83 quadrupole couplings of various elements lay typically 10% from the measured ones, and within 25% four times in five, though small ones can be far off."}, "notes": ["The gradients are for atoms at rest. Vzz is the tensor's principal value of largest size. A coupling is the size of eQVzz/h, for the isotope's tabulated quadrupole moment Q (Stone, IAEA, INDC(NDS)-0833, 2021). A site's number counts its element's sites in the structure's order.", "The gradient at Ni is less sure than the known error says. In our repeats of gradients over 0.3 × 10²¹ V/m² that passed our other checks, our DFT code's and VASP's sizes differed by over a quarter at 17 of 48 sites of Ni and 12 of 44 of Ir, against 4% of all others."], "caution": "Some of these results are doubtful; see the notes after them.", "values": {"sites": {"Nb1": {"Vzz_1e21_V_per_m2": -4.14, "asymmetry": 0.0, "Vzz_axis": "along c", "isotope": "93Nb", "quadrupole_coupling_size_MHz": 32.0, "highest_NQR_line_MHz": 5.34}, "Nb2": {"Vzz_1e21_V_per_m2": -3.76, "asymmetry": 0.41, "Vzz_axis": "at right angles to c", "isotope": "93Nb", "quadrupole_coupling_size_MHz": 29.1, "highest_NQR_line_MHz": 4.78}, "Ni": {"Vzz_1e21_V_per_m2": -2.48, "asymmetry": 0.42, "isotope": "61Ni", "quadrupole_coupling_size_MHz": 9.72, "highest_NQR_line_MHz": 5.0}, "P": {"Vzz_1e21_V_per_m2": -1.14, "asymmetry": 0.95}}}, "structure": {"cell": {"a": 9.93, "c": 3.511}, "sites": [["Nb", "2a", 0, 0, 0], ["Nb", "8h", 0.3054, 0.3689, 0], ["Ni", "8h", 0.1097, 0.5845, 0], ["P", "8h", 0.0551, 0.2607, 0]], "relaxed_in": "r²SCAN", "starting_structure": "a calculated one from the Materials Project"}, "ground_state": {"method": "r²SCAN", "program": "our DFT code", "energy_above_hull_meV_per_atom": 0, "magnetic_order": "none"}, "notes_on_the_results": {"notes": ["By Löwdin's projections, Nb1's d orbitals hold 4.36 electrons, and dxy + dx²−y² − (dxz + dyz)/2 − dz² is −0.03, with z along the axis of Vzz; Nb2's d orbitals hold 4.47 electrons, and dxy + dx²−y² − (dxz + dyz)/2 − dz² is −0.10, with z along the axis of Vzz. These counts move charge from anions to cations, so they compare only between sites with like neighbours, and to about 0.03 electron. A positive imbalance makes Vzz more positive, but uneven p orbitals, which aren't counted, often outweigh it.", "At Ni and P, a coarser mesh of k-points may change the gradient by up to a quarter, or by 0.04 × 10²¹ V/m² where it is small.", "Where the asymmetry is near 1, Vzz's sign and axis say little."]}, "run_times": {"this_property": ["Our DFT code, r²SCAN single point with electric field gradients, 2 runs (13 atoms): 11 s (648 k-points) and 15 s (1,296 k-points) on 16 vCPUs (AMD EPYC).", "Our DFT code, r²SCAN single point (13 atoms, 648 k-points): 14 s on 16 vCPUs (AMD EPYC).", "Together these used 11 vCPU-minutes."]}}